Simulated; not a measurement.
{"formula": "TiCoNi", "space_group": "P-3m1", "property": "plasma frequency and Fermi velocity", "method": {"name": "r²SCAN", "program": "The DFT code and BoltzTraP2 26.3.1", "known_error": "In our tests on 28 metals, its plasma frequencies missed the measured ones by 13% in the median and were mostly too high, most of all in the magnets Fe and FeSn, at 1.7 and 2.6 times the measured."}, "notes": ["BoltzTraP2 interpolated the bands from 306 irreducible k-points. The sums over the Fermi surface are at 300 K, without spin–orbit coupling. The plasma frequency is Drude's, unscreened. All electrons are taken to have one mean free path λ, which isn't calculated. Correlations that make electrons heavier are left out.", "These are the figures of the magnetic order that is given, and can change much with that order.", "The remaining notes are on the crystal's structure and ground state.", "r²SCAN puts the magnetic metals Cr, Fe and Co too low in energy beside many of their compounds, so one that has been made can seem unstable, most of all where that element is among its competing phases.", "r²SCAN can give a metal moments that are too large, or that the real one lacks, and can choose the wrong order."], "structure": {"cell": {"a": 4.127, "c": 4.971}, "sites": [["Ti", "2d", "1/3", "2/3", 0.2065], ["Co", "2d", "1/3", "2/3", 0.7004], ["Ni", "1a", 0, 0, 0], ["Ni", "1b", 0, 0, 0.5]], "relaxed_in": "r²SCAN", "starting_structure": "a calculated one from the Alexandria database"}, "values": {"plasma_frequency_eV": 3.54, "rms_fermi_velocity_1e5_m_per_s": 3.14, "resistivity_times_mean_free_path_1e-16_ohm_m2": 14.5, "lowest_plasma_frequency_eV": 3.5, "highest_plasma_frequency_eV": 3.63, "resistivity_times_mean_free_path_along_best_axis_1e-16_ohm_m2": 14.2, "resistivity_times_mean_free_path_along_worst_axis_1e-16_ohm_m2": 15.1, "spin_polarisation_of_current_percent": 76}, "ground_state": {"method": "r²SCAN", "program": "dft", "energy_above_hull_meV_per_atom": 138, "magnetic_order": "ferromagnetic"}, "notes_on_the_results": {"notes": ["The plasma frequency is 3.50 eV in the ab plane and 3.63 along c, with a root mean square of 3.54.", "The resistivity times λ is 14.2 × 10⁻¹⁶ Ω m² in the ab plane and 15.1 along c, with a harmonic mean of 14.5.", "The mean plasma frequency is 3.32 eV for the majority spin and 1.23 eV for the minority spin, which add in squares. In these sums the two spins have 0.34 and 0.26 states per eV and atom, with root-mean-square velocities of 3.90 and 1.66 × 10⁵ m/s. With one relaxation time, the current's spin polarisation is 76%, in favour of the majority spin.", "The remaining notes are on the crystal's structure and ground state.", "The crystal's relaxation began in space group P6_3/mmc with 6 atoms in the primitive cell, and didn't keep that symmetry."]}, "run_times": {"this_property": ["r²SCAN single point with band energies, 3 runs (6 atoms, 1,152 k-points, spin-polarised): from 16 s (bands at 131 k-points) to 30 s (bands at 320 k-points) on 16 vCPUs (Intel Xeon), summing to 67 s.", "BoltzTraP2, band interpolation and Boltzmann transport, 2 runs (6 atoms, 12 bands): 7 s (131 irreducible k-points) and 7 s (306 irreducible k-points) on 4 vCPUs (Intel Xeon).", "Together these used 19 vCPU-minutes."]}}